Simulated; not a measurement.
{"formula": "NdBi2O4Cl", "space_group": "P4/mmm", "property": "surface energy and band edges", "of": {"face": "(0 0 1)", "termination": "half a plane of Cl, with Bi at 1.99 Å beneath it as cut"}, "method": {"name": "r²SCAN on a slab, with HSE06 for the band edges that are marked so", "program": "our DFT code", "known_error": "In our tests on ten faces, ionisation energies were on average 0.4 eV off in HSE06 and 0.8 in r²SCAN, and up to 1.1 and 1.7 too low (MgO), and seven faces' affinities 0.3 and 0.4 eV off on average, and up to 0.9 and 1.2; the surface energy is untested."}, "notes": ["The cut leaves half of one plane on each side, and a face that ends in a whole plane can have very different values.", "The cut breaks 26.0 Bi–Cl (3.42 Å) bonds per nm², for the two new faces together.", "The band edges leave out the 4f levels of Nd, which may really lie in the gap and set the ionisation energy or the affinity.", "The slab is bare and stoichiometric. A learned potential (PET-OMat) chose its cut and starting positions, from which r²SCAN relaxed it, with its middle held. A reconstruction may have been missed.", "The remaining notes are on the crystal's structure and ground state.", "Nd is calculated as trivalent, with its 4f electrons held in the core, so their moment and levels are left out. Its PAW file is pslibrary's, regenerated with an added f projector that was set by agreement with VASP.", "The gap in r²SCAN is typically 20 to 30% too narrow, by our tests.", "With spin–orbit coupling a gap in r²SCAN is usually too narrow, so it needn't be nearer the real one than the gap without.", "The ground state's values with spin–orbit coupling are our DFT code's without it, plus the changes that VASP finds in r²SCAN, since our DFT code can't add it with our PAW files that hold 4f electrons in the core."], "caution": "The crystal's structure or ground state is in some doubt; see the notes after the results.", "structure": {"cell": {"a": 3.925, "c": 9.087}, "sites": [["Nd", "1a", 0, 0, 0], ["Bi", "2h", 0.5, 0.5, 0.281], ["O", "4i", 0, 0.5, 0.1621], ["Cl", "1b", 0, 0, 0.5]], "relaxed_in": "r²SCAN", "starting_structure": "a measured one from the Crystallography Open Database", "slab": {"atoms": 48, "thickness_A": 27.3, "surface_cell": {"a": 5.55, "b": 5.55, "gamma": 90.0}}}, "values": {"surface_energy_J_per_m2": 0.38, "ionisation_energy_eV": 7.08, "electron_affinity_eV": 5.35, "ionisation_energy_hse06_eV": 7.49, "electron_affinity_hse06_eV": 5.24, "gap_at_face_eV": 1.73, "tensile_surface_stress_averaged_over_directions_N_per_m": 0.0, "outer_atoms_move_out_from_slab_middle_A": {"Cl": -0.35}}, "ground_state": {"method": "r²SCAN", "program": "our DFT code", "energy_above_hull_meV_per_atom": 0, "magnetic_order_without_4f_moments": "none"}, "notes_on_the_results": {"notes": ["The values leave out spin–orbit coupling, which takes the crystal's gap from 1.73 to 1.59 eV, and can move both band edges.", "The remaining notes are on the crystal's structure and ground state.", "The ground state's band edges weren't searched for again with spin–orbit coupling, so its gap with that may be too wide."]}, "run_times": {"this_property": ["The learned potential PET-OMat, first guess at the structure, which DFT may not use (8 atoms): 8 s on 4 vCPUs (AMD EPYC).", "The learned potential PET-OMat, screening and relaxations of candidate slabs, 3 runs (at most 128 atoms): from 56 s (1 face) to 5.8 min (13 faces) on 16 vCPUs (AMD EPYC), summing to 8.2 min.", "Our DFT code, r²SCAN relaxation in a fixed cell, 6 runs (cell with vacuum): from 19 s (48 atoms, 9 k-points, 2 steps) to 56 s (48 atoms, 10 k-points, 7 steps) on 16 vCPUs (Intel Xeon), summing to 4.1 min.", "Our DFT code, r²SCAN single point, 7 runs: from 18 s (8 atoms, 108 k-points) to 83 s (32 atoms, 16 k-points, cell with vacuum) on 4 vCPUs (Intel Xeon), summing to 4.3 min.", "Our DFT code, r²SCAN single point, 5 runs (cell with vacuum): from 17 s (48 atoms, 16 k-points) to 76 s (48 atoms, 12 k-points) on 16 vCPUs (Intel Xeon), summing to 3.5 min.", "Our DFT code, r²SCAN single point with band energies, 3 runs (cell with vacuum): from 25 s (48 atoms, 12 k-points, bands at 21 k-points) to 1.7 min (72 atoms, 8 k-points, bands at 18 k-points) on 16 vCPUs, summing to 2.7 min.", "Our DFT code, r²SCAN single point with band energies (8 atoms, 64 k-points, bands at 1 k-point): 6 s on 4 vCPUs (Intel Xeon).", "Our DFT code, HSE06 single point with band energies (8 atoms, 64 k-points, bands at 1 k-point): 19 s on 16 vCPUs (AMD EPYC).", "Our DFT code, HSE06 single point, 3 runs (cell with vacuum): from 4.1 min (32 atoms, 9 k-points) to 16 min (48 atoms, 3 k-points) on 16 vCPUs, summing to 26 min.", "Together these used 12 vCPU-hours.", "These runs were for 3 cuts of its faces together."]}}